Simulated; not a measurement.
{"formula": "La2PS", "space_group": "Pmmn", "property": "optical response and colour of a metal", "method": {"name": "r²SCAN+rVV10", "program": "dft", "known_error": "In our tests on 21 metals, its reflectance near 633 nm missed the measured one by 4 percentage points in the median, but by 19 to 28 in copper, TiN and AuAl₂, and in an earlier test by 38 in VN."}, "notes": ["The spectrum is that of independent particles, without local fields or spin–orbit coupling. The free electrons' damping isn't calculated, but taken as 0.1 eV. The transitions between bands are smeared by 0.1 eV, and their lifetimes, which would smooth peaks and dips, are left out.", "A reflectance is a flat surface's at normal incidence, and the colour is that of its mirror reflection in daylight. They and ε are means over polarisations. The film is free-standing and has that mean ε, and the sunlight is AM1.5G. The sphere is far smaller than the wavelength, and a value for a range is a mean over photon energy. The dip is the lowest clear local minimum from 390 to 750 nm, and its place is only rough.", "r²SCAN+rVV10 misplaces the f levels of La, so the transitions from or to them are unreliable.", "The lowest plasmon is taken as the first energy at which ε₁ rises through zero with an ε₂ under 2, or under 5 if that zero is sharp. The strongest peak of energy loss can lie far higher."], "values": {"unscreened_plasma_energy_of_free_electrons_eV": 4.23, "least_unscreened_plasma_energy_over_polarisations_eV": 3.93, "polarisation_of_plasmon_and_onset": "along b", "lowest_plasmon_eV": 1.54, "interband_onset_eV": null, "width_of_clear_window_above_plasmon_eV": 0.44, "reflectance_percent": {"450 nm": 27, "550 nm": 22, "633 nm": 14, "650 nm": 12}, "permittivity_at_633_nm": {"ε1": 4.6, "ε2": 1.2}, "dip_in_reflectance": {"wavelength_nm": 750, "reflectance_percent": 2}, "interband_ε2": {"0.5 eV": 5.5, "0.75 eV": 1.5, "1 eV": 0.57, "1.25 eV": 0.3, "1.5 eV": 0.25, "2 eV": 1.1, "3 eV": 5.2, "5 eV": 6.8}, "colour_CIELAB": {"L*": 53, "a*": -8, "b*": -9, "C*": 12}, "sunlight_absorbed_by_an_opaque_piece_percent": 56, "daylight_through_a_10_nm_film_percent": 70, "width_of_hyperbolic_range_eV": 0.0, "absorption_of_a_small_sphere_in_water_um2_per_um3": {"400 to 700 nm": 9.5, "700 to 1350 nm": 26}, "mean_interband_ε2_from_800_to_2500_nm": 1.1}, "structure": {"origin_choice": 2, "cell": {"a": 4.217, "b": 5.955, "c": 8.429}, "sites": [["La", "2a", 0.25, 0.25, 0.1203], ["La", "2a", 0.25, 0.25, 0.6297], ["P", "2b", 0.25, 0.75, 0.1289], ["S", "2b", 0.25, 0.75, 0.623]], "relaxed_in": "r²SCAN+rVV10", "starting_structure": "a calculated one from the Alexandria database"}, "ground_state": {"method": "r²SCAN+rVV10", "program": "dft", "energy_above_hull_meV_per_atom": 0, "magnetic_order": "none"}, "notes_on_the_results": {"notes": ["The free electrons' plasma energy is 4.23 eV (4.2 along a, 4.5 along b and 3.9 along c). The plasmon is given for light polarised along b, where the crystal conducts best. With the transitions between bands, the lowest plasmon lies at 1.54 eV, where that polarisation's ε₁ rises through zero and ε₂, with the free electrons' part, is 0.86. By axis, the lowest plasmons are: 1.57 eV along a, 1.54 eV along b and 1.58 eV along c.", "Up to 8 eV, the mean ε₂ of the transitions between bands has local peaks of 5.7 at 2.8 eV and 8.1 at 6.8 eV. For light polarised along b, the ε₂ of the transitions between bands is already over 1 at 0.3 eV, the lowest energy that is looked at, so no onset is given. But it falls under 1 higher up. Counting only energies below 5 eV, it stays there longest from 0.64 eV, and that stretch ends at 1.98 eV. It stays under 1 from the plasmon up to 1.98 eV, which is a clear window of 0.44 eV.", "Between 0.5 and 5 eV, a small sphere of it in water absorbs with its most prominent peak at 1.35 eV, where its cross-section for each volume is 140 μm² per μm³ and ε is −3.4 + 0.89i for the polarisation that absorbs most. The sphere's plasmon needs ε₁ near −3.5 and a small ε₂.", "From 6.87 eV to 7.26 eV, ε₁ is negative for one polarisation and positive for another. But to count as hyperbolic it has to be larger in size than ε₂ in both, and no such range is 0.05 eV wide. Within that stretch it comes nearest at 6.98 eV, where ε is −0.50 + 7.9i along a, 0.51 + 7.8i along b and 0.07 + 6.9i along c."]}, "run_times": {"this_property": ["r²SCAN+rVV10 single point with independent-particle optics (8 atoms, 288 k-points, 144-point k-mesh for the optics, 142 bands, k·p interpolation between the k-points): 1.8 min on 4 vCPUs (AMD EPYC)."]}}